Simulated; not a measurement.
{"formula": "KCr3O5", "space_group": "C2/m", "property": "magnetic ground state among collinear orders", "method": {"name": "r²SCAN+U (U = 1 eV on Cr)", "program": "dft", "known_error": "On oxides and halides with a U in our tests, it told rightly whether a magnet has a net moment or is an antiferromagnet in 158 of 184, missed measured ordered moments by 0.3 μB on average, and gave an order to 10 of 11 that really have none. Its competing phases and elements may have used any of our builds. Put on one zero, their energies agreed within 0.13 meV per atom in nine of ten, but about one magnetic run in fifty ended in another state."}, "notes": ["The moments are spins alone, and a site's is that within a sphere whose radius is about 0.4 of its atom's shortest bond.", "A label such as Cr1 counts that element's sites, in the structure's order.", "In our tests on oxides, the gap in r²SCAN with a U missed measured ones by 0.5 eV on average, and was about as often too wide as too narrow."], "caution": "Some of these results are doubtful; see the notes after them.", "values": {"magnetic_order": "ferrimagnetic", "kind_of_order_is_decided_in_this_method": false, "net_moment_μB_per_formula_unit": 3.0, "magnetisation_T": 0.34, "site_moments_μB": {"Cr1": 2.45, "Cr2": 2.42, "Cr3": 2.4, "Cr4": -2.33}, "list_of_orders": [{"order": "the ground state's order (spins opposed in all of the Cr3–Cr4 pairs at 2.64 Å, none of the Cr3–Cr3 pairs at 2.90 Å, all of the Cr1–Cr4 pairs at 3.01 Å and all of the Cr3–Cr4 pairs at 3.97 Å)", "energy_meV_per_magnetic_atom": -39}, {"order": "spins opposed in all of the Cr3–Cr4 pairs at 2.64 Å, none of the Cr3–Cr3 pairs at 2.90 Å, half of the Cr1–Cr4 pairs at 3.01 Å and all of the Cr3–Cr4 pairs at 3.97 Å", "energy_meV_per_magnetic_atom": -38}, {"order": "spins opposed in all of the Cr3–Cr4 pairs at 2.64 Å, all of the Cr3–Cr3 pairs at 2.90 Å, all of the Cr1–Cr4 pairs at 3.01 Å and all of the Cr3–Cr4 pairs at 3.97 Å", "energy_meV_per_magnetic_atom": -38}, {"order": "parallel spins", "energy_meV_per_magnetic_atom": 0}]}, "structure": {"cell": {"a": 16.38, "b": 2.974, "c": 10.102, "beta": 123.78}, "sites": [["K", "4i", 0.2461, 0, 0.3195], ["Cr", "2a", 0, 0, 0], ["Cr", "2c", 0, 0, 0.5], ["Cr", "4i", 0.3385, 0, 0.1104], ["Cr", "4i", 0.4727, 0, 0.721], ["O", "4i", 0.068, 0, 0.8817], ["O", "4i", 0.0954, 0, 0.4263], ["O", "4i", 0.2361, 0, 0.8838], ["O", "4i", 0.4195, 0, 0.8502], ["O", "4i", 0.4338, 0, 0.3479]], "relaxed_in": "r²SCAN+U (U = 1 eV on Cr)", "starting_structure": "a guess, made by putting other elements into another crystal's structure, and relaxing or resizing it with learned potentials"}, "ground_state": {"method": "r²SCAN+U", "program": "dft", "energy_above_hull_meV_per_atom": 0}, "notes_on_the_results": {"notes": ["By their coarse meshes of k-points, the list's energies can be several meV off.", "The magnetic order is undecided, since the lowest states are too close to rank with confidence. One of them has opposed spins and no net moment, and the values are for another. Spins are opposed in all of the Cr3–Cr4 pairs at 2.57 Å and in none of the Cr3–Cr3 pairs at 2.90 Å.", "This is the lowest state found from 39 collinear starts. The list's distances and energies, per Cr, are from rougher runs with fewer k-points, on the structure relaxed from parallel spins. With the two compared states relaxed and with the full k-points, this state lies 50 meV per Cr below parallel spins. The list leaves out further states, from −37 up."]}}